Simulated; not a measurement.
{"formula": "Zn7Al6", "space_group": "R-3m", "property": "plasma frequency and Fermi velocity", "method": {"name": "r²SCAN", "program": "The DFT code and BoltzTraP2 26.3.1", "known_error": "In our tests on 28 metals, its plasma frequencies missed the measured ones by 13% in the median and were mostly too high, most of all in the magnets Fe and FeSn, at 1.7 and 2.6 times the measured."}, "notes": ["BoltzTraP2 interpolated the bands from 2317 irreducible k-points. The sums over the Fermi surface are at 300 K, without spin–orbit coupling. The plasma frequency is Drude's, unscreened. All electrons are taken to have one mean free path λ, which isn't calculated. Correlations that make electrons heavier are left out."], "values": {"plasma_frequency_eV": 8.38, "rms_fermi_velocity_1e5_m_per_s": 11.7, "resistivity_times_mean_free_path_1e-16_ohm_m2": 8.7, "lowest_plasma_frequency_eV": 8.35, "highest_plasma_frequency_eV": 8.44, "resistivity_times_mean_free_path_along_best_axis_1e-16_ohm_m2": 8.67, "resistivity_times_mean_free_path_along_worst_axis_1e-16_ohm_m2": 8.75}, "structure": {"cell": {"a": 4.992, "c": 27.823}, "sites": [["Zn", "3a", 0, 0, 0], ["Zn", "18h", 0.1655, 0.8345, 0.7451], ["Al", "6c", 0, 0, 0.1657], ["Al", "6c", 0, 0, 0.3472], ["Al", "6c", 0, 0, 0.4536]], "relaxed_in": "r²SCAN", "starting_structure": "a calculated one from the Alexandria database"}, "ground_state": {"method": "r²SCAN", "program": "dft", "energy_above_hull_meV_per_atom": 88, "magnetic_order": "none"}, "notes_on_the_results": {"notes": ["The plasma frequency is 8.35 eV in the ab plane and 8.44 along c, with a root mean square of 8.38. On their own k-mesh, these sums have 0.30 states per eV and atom at the Fermi level.", "The resistivity times λ is 8.67 × 10⁻¹⁶ Ω m² in the ab plane and 8.75 along c, with a harmonic mean of 8.70."]}, "run_times": {"this_property": ["r²SCAN single point with band energies, 10 runs (13 atoms, 256 k-points): from 7 s (bands at 50 k-points) to 24 s (bands at 1,158 k-points) on 16 vCPUs (AMD EPYC), summing to 2.5 min.", "BoltzTraP2, band interpolation and Boltzmann transport, 5 runs (13 atoms): from 16 s (10 bands, 50 irreducible k-points) to 66 s (11 bands, 2,317 irreducible k-points) on 4 vCPUs (AMD EPYC), summing to 2.5 min.", "Together these used 49 vCPU-minutes."]}}